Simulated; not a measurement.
{"formula": "MgScON", "space_group": "P4/mmm", "property": "infrared spectrum", "method": {"name": "r²SCAN, from the harmonic vibrations at Γ and the Born charges", "program": "dft", "known_error": "In our tests of r²SCAN on 200 measured infrared and Raman lines of 41 crystals, half of the frequencies were within 1.6% and nine in ten within 7%, soft ones worst, but no intensity was compared with a measurement."}, "notes": ["Only a few kinds of bond are examined in naming a mode's motion, so it may also stretch others.", "The lines are at their harmonic, transverse frequencies. Stability away from Γ wasn't calculated. Intensities are areas, averaged over directions and for a mole of the formula as it's written. A relative one has the largest as 100. Brackets give the direction of the field that is absorbed. Only the main shares of the kinetic energy are given.", "The remaining notes are on the crystal's structure and ground state.", "The gap in r²SCAN is typically 20 to 30% too narrow, by our tests."], "structure": {"cell": {"a": 3.112, "c": 4.366}, "sites": [["Mg", "1a", 0, 0, 0], ["Sc", "1d", 0.5, 0.5, 0.5], ["O", "1c", 0.5, 0.5, 0], ["N", "1b", 0, 0, 0.5]], "relaxed_in": "r²SCAN", "starting_structure": "a calculated one from the Open Quantum Materials Database"}, "values": {"infrared_active_lines": 6, "strongest_line_cm-1": 292, "its_intensity_km_per_mol": 2681, "total_intensity_km_per_mol": 5785, "highest_polar_longitudinal_frequency_cm-1": 714, "lines": [{"frequency_cm-1": 253, "symmetry": "Eu (⊥ c)", "relative_intensity": 0, "raman_active": false, "kinetic_energy": "Mg 64%, Sc 36%"}, {"frequency_cm-1": 292, "symmetry": "Eu (⊥ c)", "relative_intensity": 100, "raman_active": false, "kinetic_energy": "O 63%, Sc 16%"}, {"frequency_cm-1": 338, "symmetry": "A2u (∥ c)", "relative_intensity": 33, "raman_active": false, "kinetic_energy": "Sc 49%, O 32%", "motion": "stretches Sc–O"}, {"frequency_cm-1": 399, "symmetry": "Eu (⊥ c)", "relative_intensity": 61, "raman_active": false, "kinetic_energy": "N 76%, O 21%"}, {"frequency_cm-1": 408, "symmetry": "A2u (∥ c)", "relative_intensity": 20, "raman_active": false, "kinetic_energy": "Mg 71%", "motion": "stretches Mg–N"}, {"frequency_cm-1": 558, "symmetry": "A2u (∥ c)", "relative_intensity": 0, "raman_active": false, "kinetic_energy": "N 60%, O 39%", "motion": "stretches Mg–N and Sc–O"}]}, "ground_state": {"method": "r²SCAN", "program": "dft", "energy_above_hull_meV_per_atom": 77, "magnetic_order": "none"}, "notes_on_the_results": {"notes": ["By symmetry, the optical modes are 3A2u + 3Eu, seen in infrared spectra alone.", "The Born charges, as means over directions and each element's atoms, are 1.99 for Mg, 4.14 for Sc, −2.49 for O and −3.63 for N. A line's dipole needn't follow from the mean Born charges, since their principal values run from −3.33 to −2.07 for O and from −4.36 to −2.18 for N."]}, "run_times": {"this_property": ["r²SCAN DFPT Γ-point phonons, permittivity and Born charges with their ground state (4 atoms, 490 k-points, 1,521-point k-mesh for the density and further k-points of its own for the field's response): 58 s on 4 vCPUs (Intel Xeon)."]}}